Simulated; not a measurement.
{"formula": "SrIrP", "space_group": "P2_13", "property": "orbital make-up of the electronic states", "method": {"name": "r²SCAN, with Löwdin's projections of the states", "program": "our DFT code", "known_error": "In our tests on 61 crystals, our DFT code and VASP agreed within 0.05 eV on a centre and 1 point on a share nine times in ten, but another choice of orbitals often changes a share by 10 to 60% of itself, and typically moves a centre by 0.1 eV, or by 0.3 for an early metal's d and 0.7 for a metal's p."}, "notes": ["Our DFT code projects the states on free atoms' orbitals, made orthogonal by Löwdin's method, and our own script averages over energy, so counts and shares are approximate.", "A shell's centre is the mean energy of the middle 80% of its filled states, over all its element's atoms, and its marks are the means around their 10% and 90% points. Its count includes its share of the bonds, so a formally empty shell has one too.", "Energies are from the Fermi level, and states are counted down to −12 eV, or −17 for P 3p. A shell may have gaps between its marks, so its centre is a mean and needn't be a level. Weight in a distant band can pull a mark far out, and the centre too.", "Densities of states are of both spins, and are converged to about 5%, except beside narrow peaks and in dips. Those at the Fermi level are averaged over about 0.1 eV, so beside a steep edge they take in its tail.", "The rest of the states lies in shells that aren't named, such as most elements' outer s, or in no orbital, as between the atoms. Most metals' empty p shells aren't projected on, so their neighbours' counts and shares take in part of that weight.", "The empty d shell of Sr is projected on for the shares, and not for the counts.", "The d shell of Sr is wide enough to take in part of the neighbours' states, so its weight at the Fermi level can be too high.", "These states are calculated without spin–orbit coupling, which would split Ir 5d."], "values": {"filled_shells": {"Ir 5d": {"electrons_per_atom": 8.3, "centre_eV": -2.82, "lower_mark_eV": -5.4, "upper_mark_eV": -1.1}, "P 3p": {"electrons_per_atom": 3.9, "centre_eV": -4.24, "lower_mark_eV": -6.0, "upper_mark_eV": -1.0}}, "states_at_the_fermi_level_per_eV_per_atom": 0.21, "mean_states_per_eV_per_atom_in_ranges_from_the_fermi_level": {"−1.5 to 0 eV": 0.51, "−0.3 to 0 eV": 0.26, "0 to 0.3 eV": 0.17, "0 to 1.5 eV": 0.3}, "shares_at_the_fermi_level_percent": {"Ir 5d": 38, "P 3p": 28, "Sr 4d": 23, "the rest": 11}, "states_at_the_fermi_level_per_eV_per_atom_of_its_element": {"Sr 4d": 0.15, "Ir 5d": 0.24, "P 3p": 0.17}}, "structure": {"cell": {"a": 6.342}, "sites": [["Sr", "4a", 0.1214, 0.1214, 0.1214], ["Ir", "4a", 0.4082, 0.4082, 0.4082], ["P", "4a", 0.8401, 0.8401, 0.8401]], "relaxed_in": "r²SCAN", "starting_structure": "a calculated one from the Materials Project"}, "ground_state": {"method": "r²SCAN", "program": "our DFT code", "energy_above_hull_meV_per_atom": 0, "magnetic_order": "none"}, "notes_on_the_results": {"notes": ["Within 1.5 eV of the Fermi level the density of states, per eV and atom and averaged over about 0.1 eV, is highest (0.82) at −0.95 eV. It stays above half of that from −1.93 to −0.38 eV. Within 1.5 eV of the Fermi level it is lowest (0.15) at +0.35 eV."]}, "run_times": {"this_property": ["Our DFT code, r²SCAN single point with density of states, 2 runs (12 atoms, 6×6×6 k-mesh, 11×11×11 k-mesh for the density of states): 16 to 21 s each on 16 vCPUs (AMD EPYC).", "Of these, the runs added for the analysis of the shells used 5.6 vCPU-minutes.", "Of these, the runs added for the analysis of the Fermi level used 4.3 vCPU-minutes."]}}